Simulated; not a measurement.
{"formula": "Bi2ScO4Cl", "space_group": "P4/mmm", "property": "lattice thermal conductivity", "of": {"temperature_K": 300}, "method": {"name": "harmonic phonons by finite displacements in r²SCAN", "program": "Our DFT code for the forces and phonopy 4.13 for the interpolation, with our own scripts for the force constants and sums", "known_error": "In our tests of r²SCAN, 11 of 136 crystals with a measured structure had an imaginary mode, and in 7 crystals whose lowest mode was at 20i to 73i cm⁻¹, VASP's lay within 9 cm⁻¹ of it."}, "notes": ["The vibrations are calculated without spin–orbit coupling, which can shift them with such heavy atoms.", "The remaining notes are on the crystal's structure and ground state.", "With spin–orbit coupling a gap in r²SCAN is usually too narrow, so it needn't be nearer the real one than the gap without."], "caution": "Some of these results are doubtful; see the notes after them.", "values": {"conductivity_W_per_m_K": null}, "structure": {"cell": {"a": 3.765, "c": 8.899}, "sites": [["Bi", "2g", 0, 0, 0.2722], ["Sc", "1c", 0.5, 0.5, 0], ["O", "4i", 0, 0.5, 0.1434], ["Cl", "1d", 0.5, 0.5, 0.5]], "relaxed_in": "r²SCAN", "starting_structure": "a calculated one, made by putting other elements into a structure from the Materials Project or the Crystallography Open Database and relaxing it with the learned potential PET-OMat"}, "ground_state": {"method": "r²SCAN", "program": "our DFT code", "energy_above_hull_meV_per_atom": 19, "magnetic_order": "none"}, "notes_on_the_results": {"notes": ["No conductivity was calculated, since the Boltzmann equation needs every phonon to be real.", "There are imaginary modes at 2 of the 7 wavevectors that were calculated. The lowest calculated mode is 121i cm⁻¹ at M. It has 100% of its kinetic energy on O, and moves the atoms mostly perpendicular to c. O moves furthest. So the crystal would distort at 0 K, unless zero-point motion prevents it. Heat can make such a structure stable, which harmonic phonons can't show.", "The remaining notes are on the crystal's structure and ground state.", "Without spin–orbit coupling, a wide gap in r²SCAN of an oxide of Bi is typically within about 10% of the measured edge of absorption."]}, "run_times": {"this_property": ["Our DFT code, r²SCAN single point, 9 runs (8 atoms, 256 k-points): 6 to 13 s each on 4 vCPUs (AMD EPYC), summing to 1.8 min.", "Our DFT code, r²SCAN single point, 25 runs: from 15 s to 64 s (both of those: 16 atoms, 128 k-points) on 16 vCPUs (Intel Xeon), summing to 13 min.", "Our DFT code, r²SCAN DFPT permittivity and Born charges with their ground state (8 atoms, 147 k-points, further k-points of its own for the field's response): 13 s on 16 vCPUs (Intel Xeon).", "phonopy, phonon spectrum and thermal properties from given force constants (8 atoms): 1 s on 4 vCPUs (AMD EPYC).", "phonopy, phonon density of states from given force constants (8 atoms): 1 s on 4 vCPUs (AMD EPYC).", "Together these used 3.6 vCPU-hours."]}}